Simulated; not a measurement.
{"formula": "Al2O3", "crystal": "Al2O3", "space_group": "R-3c", "property": "how much a point defect lowers the lattice thermal conductivity", "of": {"defect": "C on O's site", "site": "18e (0.3063, 0, 0.25)", "charge": 4, "unpaired_electrons": 0, "guest's_distance_from_that_site_in_r²SCAN_Å": 1.38, "masses_amu": {"C": 12.0, "O": 16.0}, "1e20_per_cm3_as_percent_of_the_atoms": 0.085}, "series": ["Defects on O's site in Al2O3, at a charge of +4, as scatterers of heat", "C on O's site in Al2O3, at each charge, as a scatterer of heat", "C on O's site in different crystals, at a charge of +4, as a scatterer of heat"], "method": {"programs": "VASP 6.6.1 for the forces, phono3py 4.13 for three-phonon scattering and the Boltzmann equation, FourPhonon 1.3 for four-phonon scattering, and our own scripts for the sum over the three lowest branches, isotope scattering (by Tamura's formula), relaxations, force constants and T-matrix", "steps": ["The defect's spin and starting structure were taken from a separate search of ours in VASP, among several structures. By that search's energies in r²SCAN, set against HSE06's band edges, this is its stable charge for Fermi levels from 0.72 to 2.75 eV above the valence-band top, in a gap of 8.11 eV.", "It was relaxed in r²SCAN in supercells of 80 and 160 sites, and from r²SCAN's structure in HSE06 and in PBEsol in 80, each at that method's own lattice constants, in a uniform background charge. Its distances and stretching constants are given for the large supercell in r²SCAN, and for the small one in the other two.", "In each of those, force constants were calculated for the guest and its first neighbours, and for any far-moved or spin-bearing atoms and their neighbours, by moves of ±0.02 Å, with symmetry used for equivalent atoms. In r²SCAN's small supercell that was done for the nearest 29 atoms, out to about the second neighbours, and every method takes the outer ones' part from there. HSE06 and PBEsol take the change from the small supercell to the large one from r²SCAN. Further out, to about 8 Å, the change in the force constants comes from the defect's strain and the pure crystal's third-order constants.", "Each phonon's rate of scattering is the T-matrix's, which holds to all orders for one defect in an endless crystal (after Mingo and others, 2010). It's averaged over the defect's orientations, multiplied by the concentration, and added to the phonon's other rates. A rate that is given for a frequency is a weighted mean over the phonons within about 12% of it, each scaled to it as the fourth power (or within about 20% and as the square, for the pure crystal's). So near a sharp resonance it can be far from the rate at that very frequency. Mass and bonds interfere, so their separate parts don't add up to the whole. A resonance here is a frequency at which one scattering channel's phase shift rises through an odd multiple of π/2, where that channel scatters as strongly as it can. It may be sharp or very broad, and is counted only if the shift goes on by at least 0.1π before it falls back. The shifts are found with the crystal's spectrum smoothed over about 0.2% of its highest frequency, so a resonance that needs a sharper feature of that spectrum, such as a flat band's edge, isn't counted. In 200 tests on coarser grids of frequencies and wavevectors, 96% gave the same result within 3%. In the others the lowest resonance moved by up to 60%, or was found on only one grid.", "The pure crystal was relaxed in each method, at 0 K and with no thermal expansion. HSE06's was relaxed in r²SCAN with the hybrid's change in the forces and stress added, as found in a supercell of 80 atoms.", "Its harmonic force constants come from moving each atom by ±0.02 Å, in r²SCAN in a supercell of 160 atoms. HSE06's and PBEsol's are those, plus the method's own difference from r²SCAN in 80 atoms. Each supercell has one k-point, away from Γ, and a cutoff of 420 eV. The dipoles' long-range part has VASP's Born charges in PBEsol, and the electronic permittivity in r²SCAN from our DFT code. It's multiplied by 1.01 in HSE06 and 0.92 in PBEsol, as fitted to their distant force constants.", "Its third- and fourth-order constants were fitted to the forces in small, randomly shaken supercells, in r²SCAN and in PBEsol. HSE06 has no fit of its own. It takes r²SCAN's, with the third order multiplied by 0.99, the ratio of the two methods' cubic forces in one shaken supercell.", "The conductivity is the lattice's alone, with three-phonon, four-phonon and natural isotope scattering, and is a mean over directions unless one is named. Relaxation times were summed over a mesh of 2,535 wavevectors, except in the three lowest branches, which our own script summed over 6,000 distinct ones that crowd towards Γ. There the three- and four-phonon rates are interpolated, with the three-phonon ones near Γ calculated on meshes two and four times as fine. For longer waves than were calculated, both are taken to fall as the square of the frequency. What the full solution of the Boltzmann equation adds to the relaxation times' result was taken from a mesh of 441 wavevectors, and the tunnelling between branches was added."], "known_error": "This method missed our pass mark against measurements at 300 K. For 11 impurities that give few free carriers, r²SCAN's added thermal resistivity is typically off by a factor of 1.6, either way, where the mark was 1.5. The worst three are off by 2.5 to 3, and the conductivity itself typically by 22%. Of 21 pairs of their samples that differ clearly, 15 are in the right order. A twelfth impurity gave no result. No oxide is in that check. It's much worse for dopants that give free carriers. For five in Si, 3C-SiC and GaN, the measured added resistivity is typically four times r²SCAN's, and can be far more, probably because the carriers' own scattering is left out. So these values aren't those of a crystal with that many free carriers. The change in the force constants is cut off beyond the nearest atoms, in every method alike. Against r²SCAN's own forces for a frozen sound wave, on ten dopants, that put the bonds' part of the scattering off by about 10% in the middle of the acoustic band, and by a typical factor of 1.5 (2.7 at worst) at the lowest frequencies tested, either way. Against published calculations of 12 defects, r²SCAN's added resistivity is within 40% for nine. For three shallow dopants it's about two to four times smaller than theirs, which we haven't explained."}, "results": {"r²SCAN": {"mean_conductivity_at_300_K_without_free_carriers_W_per_m_K": {"pure": 38.8, "1e17 per cm³": 38.8, "1e18 per cm³": 38.5, "1e19 per cm³": 36.0, "1e20 per cm³": 24.6, "1e21 per cm³": 11.2}, "defects_per_cm3_that_lower_it_by": {"a tenth": 1.5e+19, "half": 2.2e+20}, "with_1e20_defects_per_cm3": {"fall_at_300_K_percent": 37, "added_thermal_resistivity_at_300_K_m_K_per_kW": 15, "conductivity_at_300_K_with_part_of_the_scattering_W_per_m_K": {"the change of mass alone": 38.7, "the change of the bonds alone": 24.5}, "other_conductivities_W_per_m_K": {"across c, at 300 K": {"pure": 38.9, "with_defects": 24.8}, "along c, at 300 K": {"pure": 38.7, "with_defects": 24.2}, "at 200 K": {"pure": 76.0, "with_defects": 38.7}, "at 400 K": {"pure": 26.5, "with_defects": 18.9}, "at 600 K": {"pure": 16.7, "with_defects": 13.5}, "with boundaries that limit free paths to 20 nm, at 300 K": {"pure": 13.3, "with_defects": 9.09}, "with boundaries that limit free paths to 100 nm, at 300 K": {"pure": 22.5, "with_defects": 13.5}, "with boundaries that limit free paths to 1000 nm, at 300 K": {"pure": 32.2, "with_defects": 19.0}}, "below_which_half_of_the_heat_is_carried_by_relaxation_times_at_300_K": {"frequency_THz": {"pure": 5.1}, "free_path_nm": {"pure": 53}}, "mean_scattering_rates_of_phonons_at_300_K_per_ns": {"2 THz": {"by_the_defects": 3.8, "by_their_mass_alone": 0.0015, "by_their_bonds_alone": 3.8, "in_the_pure_crystal": 33}, "3 THz": {"by_the_defects": 23, "by_their_mass_alone": 0.0073, "by_their_bonds_alone": 23, "in_the_pure_crystal": 75}, "4 THz": {"by_the_defects": 120, "by_their_mass_alone": 0.023, "by_their_bonds_alone": 130, "in_the_pure_crystal": 130}, "6 THz": {"by_the_defects": 430, "by_their_mass_alone": 0.11, "by_their_bonds_alone": 430, "in_the_pure_crystal": 260}, "8 THz": {"by_the_defects": 360, "by_their_mass_alone": 0.27, "by_their_bonds_alone": 360, "in_the_pure_crystal": 360}, "12 THz": {"by_the_defects": 300, "by_their_mass_alone": 5.4, "by_their_bonds_alone": 300, "in_the_pure_crystal": 350}}}, "lowest_resonance": {"frequency_THz": 4.9}, "the_guest's_neighbours": [{"to": "2 O", "distance_Å": 1.33, "stretching_constant_eV_per_Å2": 28.9}, {"to": "2 Al", "distance_Å": 2.81, "stretching_constant_eV_per_Å2": 0.6}, {"to": "2 Al", "distance_Å": 2.88, "stretching_constant_eV_per_Å2": 0.5}], "O's_neighbours_in_the_pure_crystal": [{"to": "2 Al", "distance_Å": 1.85, "stretching_constant_eV_per_Å2": 6.7}, {"to": "2 Al", "distance_Å": 1.97, "stretching_constant_eV_per_Å2": 1.5}], "principal_stiffnesses_against_moving_that_atom_alone_eV_per_Å2": {"C": [11.1, 41.3, 42.7], "O in the pure crystal": [12.8, 19.9, 25.5]}}, "HSE06": {"mean_conductivity_at_300_K_without_free_carriers_W_per_m_K": {"pure": 36.7, "1e17 per cm³": 36.6, "1e18 per cm³": 36.4, "1e19 per cm³": 34.1, "1e20 per cm³": 23.5, "1e21 per cm³": 10.7}, "defects_per_cm3_that_lower_it_by": {"a tenth": 1.5e+19, "half": 2.3e+20}, "with_1e20_defects_per_cm3": {"fall_at_300_K_percent": 36, "added_thermal_resistivity_at_300_K_m_K_per_kW": 15, "conductivity_at_300_K_with_part_of_the_scattering_W_per_m_K": {"the change of mass alone": 36.6, "the change of the bonds alone": 23.4}, "other_conductivities_W_per_m_K": {"across c, at 300 K": {"pure": 36.7, "with_defects": 23.7}, "along c, at 300 K": {"pure": 36.6, "with_defects": 23.2}, "at 200 K": {"pure": 71.3, "with_defects": 36.7}, "at 400 K": {"pure": 25.2, "with_defects": 18.1}, "at 600 K": {"pure": 15.9, "with_defects": 12.9}, "with boundaries that limit free paths to 20 nm, at 300 K": {"pure": 12.9, "with_defects": 8.89}, "with boundaries that limit free paths to 100 nm, at 300 K": {"pure": 21.5, "with_defects": 13.0}, "with boundaries that limit free paths to 1000 nm, at 300 K": {"pure": 30.5, "with_defects": 18.3}}, "below_which_half_of_the_heat_is_carried_by_relaxation_times_at_300_K": {"frequency_THz": {"pure": 5.1}, "free_path_nm": {"pure": 51}}, "mean_scattering_rates_of_phonons_at_300_K_per_ns": {"2 THz": {"by_the_defects": 4.2, "by_their_mass_alone": 0.0015, "by_their_bonds_alone": 4.2, "in_the_pure_crystal": 35}, "3 THz": {"by_the_defects": 26, "by_their_mass_alone": 0.0075, "by_their_bonds_alone": 27, "in_the_pure_crystal": 80}, "4 THz": {"by_the_defects": 130, "by_their_mass_alone": 0.023, "by_their_bonds_alone": 140, "in_the_pure_crystal": 140}, "6 THz": {"by_the_defects": 440, "by_their_mass_alone": 0.12, "by_their_bonds_alone": 430, "in_the_pure_crystal": 280}, "8 THz": {"by_the_defects": 360, "by_their_mass_alone": 0.26, "by_their_bonds_alone": 360, "in_the_pure_crystal": 380}, "12 THz": {"by_the_defects": 300, "by_their_mass_alone": 5.7, "by_their_bonds_alone": 300, "in_the_pure_crystal": 380}}}, "lowest_resonance": {"frequency_THz": 4.9}, "the_guest's_neighbours": [{"to": "2 O", "distance_Å": 1.32, "stretching_constant_eV_per_Å2": 31.9}, {"to": "4 Al", "distance_Å": 2.86, "stretching_constant_eV_per_Å2": 0.7}], "O's_neighbours_in_the_pure_crystal": [{"to": "2 Al", "distance_Å": 1.85, "stretching_constant_eV_per_Å2": 6.4}, {"to": "2 Al", "distance_Å": 1.97, "stretching_constant_eV_per_Å2": 1.4}], "principal_stiffnesses_against_moving_that_atom_alone_eV_per_Å2": {"C": [11.2, 44.0, 47.4], "O in the pure crystal": [12.7, 19.8, 25.4]}}, "PBEsol": {"mean_conductivity_at_300_K_without_free_carriers_W_per_m_K": {"pure": 35.9, "1e17 per cm³": 35.9, "1e18 per cm³": 35.6, "1e19 per cm³": 33.3, "1e20 per cm³": 22.7, "1e21 per cm³": 10.3}, "defects_per_cm3_that_lower_it_by": {"a tenth": 1.5e+19, "half": 2.1e+20}, "with_1e20_defects_per_cm3": {"fall_at_300_K_percent": 37, "added_thermal_resistivity_at_300_K_m_K_per_kW": 16, "conductivity_at_300_K_with_part_of_the_scattering_W_per_m_K": {"the change of mass alone": 35.8, "the change of the bonds alone": 22.6}, "other_conductivities_W_per_m_K": {"across c, at 300 K": {"pure": 36.1, "with_defects": 23.0}, "along c, at 300 K": {"pure": 35.5, "with_defects": 22.1}, "at 200 K": {"pure": 69.5, "with_defects": 35.2}, "at 400 K": {"pure": 24.7, "with_defects": 17.6}, "at 600 K": {"pure": 15.6, "with_defects": 12.5}, "with boundaries that limit free paths to 20 nm, at 300 K": {"pure": 12.7, "with_defects": 8.69}, "with boundaries that limit free paths to 100 nm, at 300 K": {"pure": 21.2, "with_defects": 12.7}, "with boundaries that limit free paths to 1000 nm, at 300 K": {"pure": 29.9, "with_defects": 17.7}}, "below_which_half_of_the_heat_is_carried_by_relaxation_times_at_300_K": {"frequency_THz": {"pure": 5.0}, "free_path_nm": {"pure": 49}}, "mean_scattering_rates_of_phonons_at_300_K_per_ns": {"2 THz": {"by_the_defects": 4.6, "by_their_mass_alone": 0.0017, "by_their_bonds_alone": 4.7, "in_the_pure_crystal": 36}, "3 THz": {"by_the_defects": 30, "by_their_mass_alone": 0.0083, "by_their_bonds_alone": 32, "in_the_pure_crystal": 81}, "4 THz": {"by_the_defects": 160, "by_their_mass_alone": 0.026, "by_their_bonds_alone": 180, "in_the_pure_crystal": 140}, "6 THz": {"by_the_defects": 430, "by_their_mass_alone": 0.14, "by_their_bonds_alone": 430, "in_the_pure_crystal": 280}, "8 THz": {"by_the_defects": 340, "by_their_mass_alone": 0.3, "by_their_bonds_alone": 340, "in_the_pure_crystal": 360}, "12 THz": {"by_the_defects": 300, "by_their_mass_alone": 6.7, "by_their_bonds_alone": 300, "in_the_pure_crystal": 380}}}, "lowest_resonance": {"frequency_THz": 4.6}, "the_guest's_neighbours": [{"to": "2 O", "distance_Å": 1.32, "stretching_constant_eV_per_Å2": 29.5}, {"to": "2 Al", "distance_Å": 2.84, "stretching_constant_eV_per_Å2": 0.6}, {"to": "2 Al", "distance_Å": 2.86, "stretching_constant_eV_per_Å2": 0.5}], "O's_neighbours_in_the_pure_crystal": [{"to": "2 Al", "distance_Å": 1.86, "stretching_constant_eV_per_Å2": 6.4}, {"to": "2 Al", "distance_Å": 1.97, "stretching_constant_eV_per_Å2": 1.6}], "principal_stiffnesses_against_moving_that_atom_alone_eV_per_Å2": {"C": [10.0, 39.5, 44.4], "O in the pure crystal": [11.6, 18.5, 23.9]}}}, "agreement": "At 300 K, 1e20 of these defects per cm³ lower the mean conductivity by 37% in r²SCAN, 36% in HSE06 and 37% in PBEsol. So the methods agree closely on the added resistivity, whose largest value is 1.09 times the smallest. Beside that of the O that it replaces, the guest's mean stiffness is 63% higher in r²SCAN, 77% higher in HSE06 and 74% higher in PBEsol. In every method the change of the bonds alone scatters more than that of mass. The lowest resonance is at 4.9 THz in r²SCAN, 4.9 THz in HSE06 and 4.6 THz in PBEsol.", "structure": {"host": {"cell_in_Å": {"r²SCAN": {"a": 4.754, "c": 12.98}, "HSE06": {"a": 4.751, "c": 12.973}, "PBEsol": {"a": 4.773, "c": 13.008}}, "sites_in_r²SCAN": [["Al", "12c", 0.0, 0.0, 0.1482], ["O", "18e", 0.3063, 0.0, 0.25]], "starting_structure": "a measured one from the Crystallography Open Database"}, "the_guest's_place_in_r²SCAN_as_fractions_of_the_cell": [0.017, 0.0, 0.25], "nearby_atoms_in_r²SCAN_in_Å_from_the_guest_with_x_along_a_and_y_in_the_plane_of_a_and_b": [["C", 0.0, 0.0, 0.0], ["O", -0.74, 1.1, 0.03], ["O", -0.74, -1.1, -0.03], ["O", 0.85, 1.41, -2.2], ["O", 0.69, -1.49, -2.21], ["O", 0.85, -1.41, 2.2], ["O", 0.69, 1.49, 2.21], ["Al", -0.08, 0.0, -2.81], ["Al", -0.08, 0.0, 2.81], ["O", -1.76, 0.09, -2.21], ["O", -1.76, -0.09, 2.21], ["Al", -0.05, -2.72, -0.89], ["Al", -0.05, 2.72, 0.89], ["Al", 2.31, 1.45, -0.94], ["Al", 2.31, -1.45, 0.94], ["Al", -2.47, 1.33, -0.89], ["Al", -2.47, -1.33, 0.89]]}, "notes": {"on all the methods": ["These values are for this defect alone, spread at random, with no clusters or precipitates. The higher concentrations may be far more than the crystal can dissolve.", "A charged defect comes with free carriers or with other defects that balance its charge, and their own scattering is left out, as is any heat that carriers conduct. For a shallow dopant, the free carriers can scatter more than the dopant does.", "The charge's pull on the ions is included only within the supercell. In 16 tests in r²SCAN, carrying it on to 11 Å by Coulomb's law typically raised the added resistivity by about 10% (from −4 to +21%), so it's probably a little low here, unless other charges screen that pull. The rates at the lowest frequencies typically rose by half, and at most nearly threefold, while some others fell. In 56 more tests it moved the lowest resonance by over 10% in about a tenth, and at most by a factor of two.", "In r²SCAN the guest has moved 1.4 Å off the site of the O that it replaces, so it isn't a plain substitution, and is more like an interstitial beside a vacancy.", "Spin–orbit coupling is left out.", "In r²SCAN, the added resistivity at 1e20 per cm³ changes by 0.28% without the finest mesh of wavevectors, by relaxation times, and by 0.67% if the second neighbours' own force constants come from the strain alone.", "One of the pure crystal's shear moduli can be found from its long waves in two ways, which elasticity requires to agree. As speeds of sound, they differ by 7% in r²SCAN, probably from errors in the supercell's most distant force constants. ", "The pure crystal's own force constants and scattering rates were calculated once beforehand, in 304 core-hours, which the runs below leave out.", "VASP prints its BRMIX warning once in a charged cell's first, rough run, since that starts from neutral atoms' density. That one is harmless."]}, "run_times": ["r²SCAN relaxation in VASP, 2 runs (80 to 160 atoms): 479 to 1,299 s each on 16 vCPUs (AMD EPYC, Intel Xeon).", "r²SCAN force constants in VASP, 7 runs (80 to 160 atoms): 1,419 to 2,494 s each on 16 vCPUs (AMD EPYC, Intel Xeon).", "the change in the force constants, and the supercell's stability, 8 runs: 1 to 2 s each on 4 vCPUs (AMD EPYC, Intel Xeon).", "the T-matrix, and the Boltzmann equation in phono3py, 3 runs: 257 to 304 s each on 16 vCPUs (AMD EPYC, Intel Xeon).", "the scattering's phase shifts, for any resonances, 3 runs: 116 to 127 s each on 16 vCPUs (AMD EPYC, Intel Xeon).", "HSE06 relaxation in VASP (80 atoms): 672 s on 16 vCPUs (AMD EPYC).", "HSE06 force constants in VASP, 4 runs (80 atoms): 1,271 to 3,057 s each on 16 vCPUs (AMD EPYC, Intel Xeon).", "PBEsol relaxation in VASP (80 atoms): 153 s on 16 vCPUs (AMD EPYC).", "PBEsol force constants in VASP (80 atoms): 2,058 s on 16 vCPUs (AMD EPYC)."]}